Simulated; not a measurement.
{"formula": "SrGa12O19", "space_group": "P6_3mc", "property": "Bader charges", "method": {"name": "r²SCAN, with Bader's analysis of the density", "program": "our DFT code", "known_error": "In our tests on over 100 crystals, our DFT code's and VASP's mean charges of an element differed by 0.01 e in the median, and by about 0.3 e at most, in perchlorates, where our DFT code's match a calculation with all the electrons."}, "notes": ["Sites are numbered by element in the order of the structure's list, and are given only where an element's atoms differ by 0.05 e or more.", "A Bader charge is not an oxidation state: in a salt it's usually smaller, and in an alloy it also counts how the atoms share the space.", "Our own script averages the atoms' charges, and gives any maximum of the density on a bond between two like atoms of a non-metal or metalloid to those atoms.", "The remaining notes are on the crystal's structure and ground state.", "The gap in r²SCAN is typically 20 to 30% too narrow, by our tests."], "structure": {"cell": {"a": 5.797, "c": 22.816}, "sites": [["Sr", "2b", "1/3", "2/3", -0.0005], ["Ga", "2a", 0, 0, 0.0074], ["Ga", "2a", 0, 0, 0.251], ["Ga", "2b", "1/3", "2/3", 0.2781], ["Ga", "2b", "1/3", "2/3", 0.4409], ["Ga", "2b", "1/3", "2/3", 0.5609], ["Ga", "2b", "1/3", "2/3", 0.7237], ["Ga", "6c", 0.1678, 0.8322, 0.8605], ["Ga", "6c", 0.1688, 0.8312, 0.1418], ["O", "2a", 0, 0, 0.1003], ["O", "2a", 0, 0, 0.3996], ["O", "2b", "1/3", "2/3", 0.1956], ["O", "2b", "1/3", "2/3", 0.8061], ["O", "6c", 0.1552, 0.8448, 0.698], ["O", "6c", 0.1557, 0.8443, 0.3029], ["O", "6c", 0.1821, 0.8179, 0.5014], ["O", "6c", 0.4955, 0.5045, 0.1009], ["O", "6c", 0.4956, 0.5044, 0.9011]], "relaxed_in": "r²SCAN", "starting_structure": "a calculated one from the Materials Project"}, "values": {"mean_charges_e": {"Sr": 1.67, "Ga": 1.99, "O": -1.34}, "charges_of_unlike_sites_e": {"Ga1": 1.92, "Ga2": 2.02, "Ga3": 1.94, "Ga4": 2.04, "Ga5": 2.03, "Ga6": 1.94, "Ga7": 1.99, "Ga8": 2.0}, "mean_basin_volumes_Å3": {"Sr": 16.6, "Ga": 7.3, "O": 12.0}}, "ground_state": {"method": "r²SCAN", "program": "our DFT code", "energy_above_hull_meV_per_atom": 0, "magnetic_order": "none"}, "run_times": {"this_property": ["Our DFT code, r²SCAN single point with Bader charges (64 atoms, 98 k-points): 57 s on 16 vCPUs (AMD EPYC)."]}}